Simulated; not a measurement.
{"formula": "Ba7Sn(BO3)6", "space_group": "R-3", "property": "surface energy and band edges", "of": {"face": "(1 0 -1 1)", "terminations": ["BO, with BaO2 at 0.41 Å beneath it as cut", "Ba, with 2 O at 0.36 Å beneath it as cut"]}, "method": {"name": "r²SCAN on a slab, with HSE06 for the band edges that are marked so", "program": "dft", "known_error": "In our tests on ten faces, ionisation energies were on average 0.4 eV off in HSE06 and 0.8 in r²SCAN, and up to 1.1 and 1.7 too low (MgO), and seven faces' affinities 0.3 and 0.4 eV off on average, and up to 0.9 and 1.2; the surface energy is untested."}, "notes": ["The band edges are the crystal's own, and leave out the face's states in the gap, which either side may hold.", "The cut breaks 15.4 Ba–O (2.64 to 3.08 Å) and 1.5 B–O (1.42 Å) bonds per nm², for the two new faces together.", "The slab's two sides differ, so its energy and stress are their means, and any pair of numbers is in the order of the terminations.", "The slab is bare and stoichiometric. A learned potential (PET-OMat) chose its cut and starting positions, from which r²SCAN relaxed it, with its middle held. A reconstruction may have been missed.", "The values leave out spin–orbit coupling.", "The remaining notes are on the crystal's structure and ground state.", "The gap in r²SCAN is typically 20 to 30% too narrow, by our tests."], "caution": "Some of these results are doubtful; see the notes after them.", "values": {"mean_surface_energy_J_per_m2": 0.78, "ionisation_energy_eV": [5.78, 4.2], "electron_affinity_eV": [1.46, -0.12], "ionisation_energy_hse06_eV": [6.6, 4.98], "electron_affinity_hse06_eV": [1.17, -0.45], "filled_surface_states_above_valence_top_eV": 0.53, "mean_tensile_surface_stress_averaged_over_directions_N_per_m": 0.2, "outer_atoms_move_out_from_slab_middle_A": [{"B": -0.14, "O": -0.2}, {"Ba": -0.24}]}, "structure": {"cell": {"a": 13.11, "c": 9.603}, "sites": [["Ba", "3a", 0, 0, 0], ["Ba", "18f", 0.0357, 0.4665, 0.3037], ["Sn", "3b", 0, 0, 0.5], ["B", "18f", 0.0571, 0.1913, 0.2518], ["O", "18f", 0.0067, 0.2537, 0.2021], ["O", "18f", 0.0315, 0.1494, 0.3907], ["O", "18f", 0.0383, 0.866, 0.1755]], "relaxed_in": "r²SCAN", "starting_structure": "a measured one from the Crystallography Open Database", "slab": {"atoms": 96, "thickness_A": 22.0, "surface_cell": {"a": 8.22, "b": 8.22, "gamma": 105.8}}}, "ground_state": {"method": "r²SCAN", "program": "dft", "energy_above_hull_meV_per_atom": 0, "magnetic_order": "none"}, "notes_on_the_results": {"notes": ["Relaxing moves O atoms by up to 1.3 Å, so the values are of a face that has rearranged, and may no longer end as it was cut.", "The slab's lowest empty level lies 0.7 eV below the crystal's conduction band. It isn't counted as a state of the face, since it is bound by under 0.7 eV, if at all, and so probably spreads into the vacuum."]}, "run_times": {"this_property": ["The learned potential PET-OMat, first guess at the structure, which DFT may not use (32 atoms): 15 s on 4 vCPUs (AMD EPYC).", "The learned potential PET-OMat, screening and relaxations of candidate slabs, 4 runs: from 2.7 min (at most 128 atoms, 1 face) to 28 min (at most 128 atoms, 13 faces) on 16 vCPUs (AMD EPYC), summing to 46 min.", "r²SCAN single point, 12 runs: from 16 s (64 atoms, 4 k-points, cell with vacuum) to 18 min (160 atoms, 36 k-points, cell with vacuum) on 16 vCPUs (Intel Xeon), summing to 56 min.", "r²SCAN single point, 3 runs (32 atoms): from 39 s to 55 s (both of those: 36 k-points) on 4 vCPUs (Intel Xeon), summing to 2.5 min.", "r²SCAN single point (64 atoms, 9 k-points, cell with vacuum): 3 s on one H100 GPU.", "r²SCAN relaxation in a fixed cell, 5 runs (cell with vacuum): from 32 s (64 atoms, 4 k-points, 8 steps) to 4.1 min (96 atoms, 16 k-points, 7 steps) on 16 vCPUs, summing to 10 min.", "r²SCAN relaxation in a fixed cell (64 atoms, 4 k-points, cell with vacuum, 8 steps): 83 s on 4 vCPUs (Intel Xeon 6975P-C).", "r²SCAN single point with band energies, 2 runs (96 atoms, 9 k-points, cell with vacuum): 86 s (bands at 17 k-points) and 4.0 min (bands at 20 k-points) on 16 vCPUs (Intel Xeon).", "r²SCAN single point with band energies (32 atoms, 3×3×3 k-mesh, bands at 1 k-point): 20 s on 4 vCPUs (Intel Xeon).", "HSE06 single point with band energies (32 atoms, 3×3×3 k-mesh, bands at 1 k-point): 44 s on 16 vCPUs (AMD EPYC).", "HSE06 single point, 2 runs (64 atoms, 4 k-points, cell with vacuum): 1.9 to 2.1 min each on 16 vCPUs (Intel Xeon).", "Together these used 33 vCPU-hours and 3 s of an H100.", "These runs were for 4 cuts of its faces together."]}}